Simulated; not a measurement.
{"formula": "Na2CoSe2", "space_group": "Ibam", "property": "refractive index and optical absorption", "method": {"name": "r²SCAN by independent particles, moved to HSE06's gap, without excitons, local fields, phonons or spin–orbit coupling", "program": "dft", "known_error": "We have no test on magnets, and in our tests on 54 other crystals with direct gaps over 1.2 eV, it missed the refractive index measured below the gap by 3% on average."}, "notes": ["HSE06 can open a false gap in a magnetic chalcogenide, pnictide or intermetallic compound of V, Cr, Fe, Co or Ni that is really a metal, or make a real gap far too wide: in one of our tests three times the measured one.", "The onsets share the error of HSE06's gap. In our tests on 44 magnetic insulators of 3d metals, HSE06 missed the measured gap, mostly an edge of absorption, by 0.7 eV on average, and was usually too wide.", "Coordinates of k are in the reciprocal axes of the conventional cell.", "The remaining notes are on the crystal's structure and ground state.", "r²SCAN can choose the wrong magnetic order, or give one to a crystal that really has none."], "caution": "Some of these results are doubtful; see the notes after them.", "structure": {"cell": {"a": 6.499, "b": 11.786, "c": 5.984}, "sites": [["Na", "8j", 0.1632, 0.3591, 0], ["Co", "4a", 0, 0, 0.25], ["Se", "8j", 0.2097, 0.1127, 0]], "relaxed_in": "r²SCAN", "starting_structure": "a calculated one from the Materials Project"}, "values": {"refractive_index_at_long_wavelengths": 2.12, "electronic_permittivity": 4.5, "refractive_index_at_589_nm": 2.24, "refractive_index_at_589_nm_by_polarisation": {"along a": 2.18, "along b": 2.16, "along c": 2.38}, "birefringence_at_long_wavelengths": 0.163, "birefringence_at_589_nm": 0.216, "abbe_number": 11, "onset_of_direct_absorption_at_1_per_μm_eV": 3.24, "onset_above_band_gap_eV": 0.24, "onset_of_direct_absorption_at_10_per_μm_eV": 3.29, "direct_absorption_at_589_nm_per_μm": 0, "efficiency_of_an_ideal_solar_cell_0.5_μm_thick_by_direct_absorption_percent": 2.4}, "ground_state": {"method": "r²SCAN", "program": "dft", "energy_above_hull_meV_per_atom": 0, "magnetic_order": "antiferromagnetic"}, "notes_on_the_results": {"notes": ["Every transition is moved up by 1.77 eV, which makes the least direct gap 3.23 eV, as in HSE06. The band gap in HSE06 is 3.00 eV, and without phonons nothing is absorbed between the two.", "The transition across r²SCAN's least direct gap, at the zone-boundary point k = (0.5, 0.5, 0.5), is weak: its Kane energy 2|p|²/m is 0.02 eV, as a mean over polarisations (0.00 along a, 0.05 along b and 0.00 along c). The first transition at that point whose mean Kane energy is 1 eV or more lies 2.75 eV higher. But absorption is strong just above that gap, so the transition across the least direct gap doesn't describe the edge.", "The polarisations' onsets lie close together: their spread, from where one reaches 1 per μm to where all do, is 0.03 eV.", "Up to 10 eV, the mean ε₂, smoothed, has 6 peaks, of which the lowest in energy and the most prominent are 4.0 at 3.5 eV, 3.6 at 4.2 eV, 4.3 at 5.4 eV and 6.3 at 8.8 eV.", "Sunlight (AM1.5G) offers 1.8 mA/cm² above the band gap of 3.00 eV, of which a film 500 nm thick on a mirror, with no reflection at its front, absorbs 1.0 by direct transitions. With only the radiative loss of a perfect absorber with that gap, a film's efficiency would be 2.4%. That is as uncertain as the absorption near the edge.", "The shift exceeds the gap that it corrects, so the strength of the absorption near the edge is uncertain. Where that absorption is strong, the index is uncertain too, even at long wavelengths. In a magnet one shift for all transitions is crude, and those within an ion's own shell, which colour many such crystals, are missing.", "The remaining notes are on the crystal's structure and ground state.", "Without a U, the gap in r²SCAN of a compound with moments on an open d shell can be several times too narrow."]}, "run_times": {"this_property": ["HSE06 single point with band energies (10 atoms, 32 k-points, bands at 6 k-points, spin-polarised): 60 s on 16 vCPUs (AMD EPYC).", "r²SCAN single point with independent-particle optics, 2 runs (10 atoms, 200 k-points, spin-polarised): 2.0 min (1 k-point for the optics, 26 empty bands) and 17 min (54 empty bands) on 4 vCPUs (AMD EPYC).", "Together these used 94 vCPU-minutes."]}}